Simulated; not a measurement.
{"formula": "Cr2C", "space_group": "R-3m", "property": "magnetic ground state among collinear orders", "method": {"name": "r²SCAN", "program": "dft", "known_error": "On insulators without a U in our tests, it told rightly whether a magnet has a net moment or is an antiferromagnet in 124 of 135, missed measured ordered moments by 0.4 μB on average, and gave an order to 9 of 22 that really have none. Its competing phases and elements may have used any of our builds. Put on one zero, their energies agreed within 0.13 meV per atom in nine of ten, but about one magnetic run in fifty ended in another state."}, "notes": ["The moments are spins alone, and a site's is that within a sphere whose radius is about 0.4 of its atom's shortest bond.", "r²SCAN puts the magnetic metals Cr, Fe and Co too low in energy beside many of their compounds, so one that has been made can seem unstable, most of all where that element is among its competing phases."], "caution": "Some of these results are doubtful; see the notes after them.", "structure": {"cell": {"a": 2.954, "c": 13.031}, "sites": [["Cr", "6c", 0, 0, 0.2519], ["C", "3a", 0, 0, 0]], "relaxed_in": "r²SCAN", "starting_structure": "a calculated one from the Alexandria database"}, "values": {"magnetic_order": "antiferromagnetic", "kind_of_order_is_decided_in_this_method": true, "net_moment_μB_per_formula_unit": 0.0, "site_moments_μB": {"Cr": [2.05, -2.05]}, "list_of_orders": [{"order": "the ground state's order (spins opposed in all of the Cr–Cr pairs at 2.72 Å and all at 2.80 Å)", "energy_meV_per_magnetic_atom": -293}, {"order": "spins opposed in none of the Cr–Cr pairs at 2.72 Å and all at 2.80 Å", "energy_meV_per_magnetic_atom": -167}, {"order": "spins opposed in 2/3 of the Cr–Cr pairs at 2.72 Å and 2/3 at 2.80 Å", "energy_meV_per_magnetic_atom": -151}, {"order": "spins opposed in all of the Cr–Cr pairs at 2.72 Å and none at 2.80 Å", "energy_meV_per_magnetic_atom": -104}, {"order": "parallel spins (1.2 μB on Cr)", "energy_meV_per_magnetic_atom": 0}]}, "ground_state": {"method": "r²SCAN", "program": "dft", "energy_above_hull_meV_per_atom": 71}, "notes_on_the_results": {"notes": ["By their coarse meshes of k-points, the list's energies can be several meV off.", "Another structure of this formula, one built by analogy with a form of V₂C, in space group Pbcn, lies 65 meV per atom below the crystal.", "Spins are opposed in all of the Cr–Cr pairs at 2.72 Å and in all at 2.80 Å. The spins form alternating (001) layers, 2.2 Å apart.", "This is the lowest state found from 23 collinear starts. The list's distances and energies, per Cr, are from rougher runs with fewer k-points, on one structure close to the final one. With the two compared states relaxed and with the full k-points, this state lies 126 meV per Cr below the state without moments. The list leaves out further states, from −72 up.", "Calculated moments can open a gap as narrow as this crystal's in one that is really a metal, as r²SCAN's do in TaSe₂, though a real gap may also be wider."]}}